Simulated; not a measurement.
{"step": "C2H5* → CH3CH* + H*", "face": "Mo(321)", "about": "Part of a network of reactions for the thermal atomic layer deposition of Mo on itself. The slab was cut from the crystal at rev-vdW-DF2's lattice (a = 3.149 Å), and is 8.2 Å thick, with its lowest 45% of atoms held. It has narrow (110) terraces, between close-packed steps. In rev-vdW-DF2's tests of this slab with Cl, CO and an adatom, a finer k-mesh than the energies' moved an energy of adsorption by up to 0.02 eV (0.9%), a wider cell (where the site was the same) by 0.010 eV (0.5%), and more held layers by 0.007 eV (0.4%), where the percentages are of those energies' mean size.", "method": "Plane-wave PAW DFT in our DFT code. rev-vdW-DF2 made the structures and vibrations, from starts that learned potentials proposed, and r²SCAN+rVV10, optB88-vdW and RPBE are single points on those structures. optB88-vdW is close kin to rev-vdW-DF2, so their agreement shows little, and RPBE has no dispersion, so it binds large fragments too weakly. A star marks what is adsorbed. Each fragment is alone in its cell on a clean face, where a film that grows is crowded and rough. Energies are electronic, with no zero-point energy unless they say so. The slab is Mo66, with its lowest 30 atoms held, in a cell of 1.11 nm² by 25 Å, with a dipole correction. Its k-mesh is 2×2 shifted for structures and 3×3 for energies, which are extrapolated from a Gaussian smearing of 0.2 eV. Each energy had a search for lower electronic states. rev-vdW-DF2's also tested for a magnet, and the other methods have spin only where it found one. Wavenumbers are with the slab held still, so by the reduced mass the stretch of a bond to one of its atoms is too low, by up to about half where that atom is much the lighter. Reactants and products are each at their lowest found, and apart, from runs that aren't among those timed here. Atoms count as bonded within 1.22 times the sum of their covalent radii plus 0.1 Å, and hollows of different stacking aren't told apart.", "search": "The learned potential PET-MAD began 18 scans and 40 guesses with the bonds half made, and refined the lowest, which it also tried at 24 other places. Another learned potential climbed from 32 copies of the lowest tops. DFT tried 2 of the lowest paths, and a lower one may exist. Moves between sites and conformers are taken to be faster than the step. One calculator jumped between all these structures, which is the likely cause of any warning on its trajectory's energy.", "known_errors": ["Against 15 barriers of small molecules on Ru, Rh, Ir and NiAl, derived from measurements (three are those of functionals that match molecular beams, one of them RPBE), the mean absolute error was 0.41 eV (46% of the mean size) in rev-vdW-DF2, 0.50 (55%) in r²SCAN+rVV10, 0.35 (39%) in optB88-vdW and 0.16 (18%) in RPBE. On average rev-vdW-DF2 put the 7 from the gas 0.56 eV (77%) too low, the 5 splittings on the surface 0.29 eV (31%) too low and the 3 recombinations 0.28 eV (22%) too high. In rev-vdW-DF2, 29 differences between them of over 0.2 eV (0.87 on average) were 58% off, and 86% had the right sign. So rev-vdW-DF2 missed our pass mark (0.2 eV and 25%, with differences under 50% off and 85% right in sign). RPBE met it. Trends between faces are barely tested. No measured case had a halogen, a precursor or a large ligand, or was on Mo or a silicide.", "A random 162 steps were searched again on PET-MAD alone, about three times as hard and from another seed. In rev-vdW-DF2 its top was over 0.1 eV lower (about 14% of a typical barrier) in 24, and that much higher in 11. Only 10 of the lower ones were converged saddles that lead to the products, and those were at most 0.5 eV lower.", "As a test of the program alone, VASP made r²SCAN+rVV10 single points on the same structures for 1099 steps of smaller fragments without spin. Its barriers differed from our DFT code's by a mean 0.004 eV (0.6% of their mean size), and by at most 0.03."], "outcome": "The top is a saddle that was converged on DFT's forces, with a negative curvature along its mode. DFT relaxations from its two sides gave the structures before and after it. Those could stop at 0.05 eV/Å, so either may be a shelf and no true minimum.", "top_above_the_reactants_eV": {"rev-vdW-DF2": 0.79, "r²SCAN+rVV10": 0.84, "optB88-vdW": 0.91, "RPBE": 1.06, "range": "0.27 eV, 30% of their mean size (0.12 eV without RPBE)"}, "reaction_energy_eV": {"rev-vdW-DF2": -0.06, "r²SCAN+rVV10": -0.12, "optB88-vdW": 0.0, "RPBE": 0.1, "range": "0.22 eV, of values near zero (0.12 eV without RPBE)", "signs": "differ, but only by RPBE's"}, "rates": {"about": "By transition-state theory, at kT/h over the highest in free energy of the top and the two sides, with no tunnelling, diffusion or count of equivalent paths. Where two fragments meet, a constant is per site, and is to be multiplied by both coverages. The adsorbate's atoms vibrate harmonically on a rigid slab, with imaginary modes and those under 50 cm⁻¹ raised to that, which understates the entropy of what is loosely bound.", "°C": [200, 300, 400], "forward": {"rev-vdW-DF2_zero_point_change_to_the_top_eV": -0.16, "rev-vdW-DF2_prefactor_over_the_top_at_300_°C_per_s": "2.5e+12", "log10_rate_constant_per_s": {"rev-vdW-DF2": [5.7, 6.9, 7.7], "r²SCAN+rVV10": [5.2, 6.5, 7.4], "optB88-vdW": [4.4, 5.9, 6.9], "RPBE": [2.8, 4.5, 5.7], "range": [2.9, 2.4, 2.0], "range_without_RPBE": [1.3, 1.0, 0.8]}}, "backward": {"rev-vdW-DF2_zero_point_change_to_the_top_eV": -0.01, "rev-vdW-DF2_prefactor_over_the_top_at_300_°C_per_s": "5.6e+12", "log10_rate_constant_per_s": {"rev-vdW-DF2": [3.8, 5.4, 6.5], "r²SCAN+rVV10": [2.6, 4.4, 5.7], "optB88-vdW": [3.2, 4.9, 6.1], "RPBE": [2.7, 4.5, 5.7], "range": [1.2, 1.0, 0.8], "range_without_RPBE": [1.2, 1.0, 0.8]}}}, "in_rev-vdW-DF2": {"apart": {"C2H5*": "C to 2 Mo; C to 1 Mo; H to 1 Mo", "CH3CH*": "C to 3 Mo; H to 1 Mo (×2); C to 1 Mo", "H*": "H to 2 Mo"}, "along_the_path": {"before": {"eV_against_the_top_on_the_structures_mesh": -0.13, "parting_C1–H2_Å": 1.16, "bonded": "C to 3 Mo; H to 1 Mo (×3); C to 1 Mo"}, "top": {"eV_against_the_top_on_the_structures_mesh": 0.0, "parting_C1–H2_Å": 1.49, "bonded": "C to 3 Mo; H to 1 Mo (×3); C to 1 Mo"}, "after": {"eV_against_the_top_on_the_structures_mesh": -0.37, "parting_C1–H2_Å": 2.29, "bonded": "C to 3 Mo; H to 3 Mo; H to 1 Mo (×2); C to 1 Mo"}}, "at_the_top": {"bonds_to_the_slab_Å": {"C1–Mo(s)": [2.23, 2.24, 2.33], "H2–Mo(s)": [1.85], "H3–Mo(s)": [2.11], "C4–Mo(s)": [2.56], "H5–Mo(s)": [2.12]}, "own_bonds_Å": {"C1–H3": 1.14, "C1–C4": 1.52, "C4–H5": 1.15, "C4–H6": 1.11, "C4–H7": 1.1}, "bader_charge_e": -0.8, "bader_charges_e": {"C1": -0.61, "H2": -0.17, "H3": 0.0, "C4": -0.03, "H5": -0.05, "H6": 0.03, "H7": 0.03}, "work_function_eV": {"clean": 4.45, "with_it": 4.14}, "d_band_centre_of_the_bonded_atoms_when_clean_eV": -0.18, "largest_move_of_a_slab_atom_Å": 0.21, "wavenumbers_cm-1": "874i 152 190 259 280 341 420 664 880 954 980 1020 1182 1318 1373 1472 1524 2420 2555 2876 2997", "structure_Å": "C1 0.00 0.00 0.90; H2 0.80 1.12 0.33; H3 -0.75 0.67 1.44; C4 1.00 -0.52 1.93; H5 1.42 -1.56 1.70; H6 1.92 0.09 1.96; H7 0.56 -0.59 2.93; Mo(s) 0.22 0.57 -1.34; Mo(s) -2.04 -0.25 0.05; Mo(s) 0.18 -2.07 0.06"}}, "run_times": ["a search for a fragment's poses with the learned potential PET-MAD (73 atoms): 126 s on 16 vCPUs (AMD EPYC).", "a search for a step's saddles with the learned potential PET-MAD (73 atoms): 295 s on 16 vCPUs (AMD EPYC).", "rev-vdW-DF2 search for a saddle and its ends in our DFT code, with the learned potential PET-MAD choosing the steps (73 atoms): 1,186 s on 16 vCPUs (Intel Xeon).", "rev-vdW-DF2 relaxation of a slab in our DFT code (66 atoms): 29 s on 16 vCPUs (AMD EPYC).", "rev-vdW-DF2 single point on a slab in our DFT code, with a search for lower electronic states, 3 runs (66 to 73 atoms): 16 to 300 s each on 16 vCPUs (AMD EPYC).", "r²SCAN+rVV10 single point on a slab in our DFT code, with a search for lower electronic states, 2 runs (66 to 73 atoms): 117 to 415 s each on 16 vCPUs (AMD EPYC, Intel Xeon).", "optB88-vdW single point on a slab in our DFT code, with a search for lower electronic states, 2 runs (66 to 73 atoms): 36 to 47 s each on 16 vCPUs (AMD EPYC).", "RPBE single point on a slab in our DFT code, with a search for lower electronic states, 2 runs (66 to 73 atoms): 34 to 64 s each on 16 vCPUs (AMD EPYC).", "searches for saddles and their ends with a learned potential, and not DFT (73 atoms): 14 s on one shared H100.", "rev-vdW-DF2 force constants of an adsorbate by finite differences in our DFT code, 2 runs (73 atoms): 690 to 775 s each on 16 vCPUs (Intel Xeon)."]}